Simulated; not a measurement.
{"formula": "LaMg8Ir4", "space_group": "I4/mmm", "property": "relaxed structure and formation energy", "method": {"name": "r²SCAN", "program": "dft", "known_error": "On alloys and other crystals with few anions or none in our tests, it missed measured formation enthalpies by 0.05 eV per atom and volumes by 1.5% on average. Its competing phases and elements may have used any of our builds. Put on one zero, their energies agreed within 0.13 meV per atom in nine of ten, but about one magnetic run in fifty ended in another state."}, "notes": ["A learned potential took the relaxation's first steps, and DFT finished it. No distortion of lower symmetry was looked for, except any that an order of spins or orbitals brings, so the crystal may be unstable against one.", "The values with spin–orbit coupling rest on a further run, with no atom moved. All the others leave it out.", "The hull is built from a list of measured and predicted phases of these elements, in the same method. Most of those were relaxed by a learned potential and then loosely by DFT, which in a few left the potential's cell as it was.", "In our tests the cohesive energies of 22 transition metals missed by 0.4 eV per atom on average, and a compound carries its elements' errors in proportion.", "The states at the Fermi level are averaged over about 0.1 eV.", "A label such as Mg1 counts that element's sites, in the structure's order.", "The formation energy is relative to double hcp La, hcp Mg and fcc Ir.", "Our list of phases has no other structure of this formula, so none was compared."], "structure": {"cell": {"a": 9.179, "c": 5.712}, "sites": [["La", "2a", 0, 0, 0], ["Mg", "8i", 0.3338, 0, 0], ["Mg", "8j", 0.2743, 0.5, 0], ["Ir", "8f", 0.25, 0.25, 0.25]], "relaxed_in": "r²SCAN", "before_relaxation": {"source": "a calculated one from the Alexandria database", "space_group": "I4/mmm", "cell": {"a": 9.239, "c": 5.751}, "sites": [["La", "2a", 0, 0, 0], ["Mg", "8i", 0.334, 0, 0], ["Mg", "8j", 0.275, 0.5, 0], ["Ir", "8f", 0.25, 0.25, 0.25]]}}, "values": {"formation_energy_eV_per_atom": -0.35, "energy_above_hull_meV_per_atom": 86, "cohesive_energy_eV_per_atom": 3.9, "band_gap_eV": 0.0, "states_at_fermi_level_per_eV_per_atom": 0.46, "unenhanced_sommerfeld_coefficient_mJ_per_K2_per_mol_of_atoms": 1.08, "density_g_per_cm3": 7.61, "volume_Å3_per_atom": 18.51, "magnetic_order": "none", "formation_energy_with_spin_orbit_eV_per_atom": -0.346, "band_gap_with_spin_orbit_eV": 0.0, "states_at_fermi_level_with_spin_orbit_per_eV_per_atom": 0.57, "dimensions_of_bonding": 3, "is_polar": false, "nearest_neighbours_Å": {"Mg–Ir": 2.71, "La–Mg": 3.06}, "neighbours": {"La": "12 Mg (4 at 3.06 and 8 at 3.53 Å) and 8 Ir at 3.55 Å", "Mg1": "4 Ir at 2.81 Å, 9 Mg (5 at 2.94 to 3.05 and 4 at 3.58 Å) and 1 La at 3.06 Å", "Mg2": "4 Ir at 2.71 Å, 6 Mg (2 at 2.93, 2 at 2.94 and 2 at 3.02 Å) and 2 La at 3.53 Å [distorted icosahedron]", "Ir": "8 Mg (4 at 2.71 and 4 at 2.81 Å), 2 Ir at 2.86 Å and 2 La at 3.55 Å [icosahedron]"}, "lowest_mixture_of_other_formulas": [{"formula": "Mg3Ir", "space_group": "P6_3cm", "share_of_atoms": 0.769, "formation_energy_eV_per_atom": -0.35, "structure_is_from": "the Materials Project"}, {"formula": "LaIr2", "space_group": "Fd-3m", "share_of_atoms": 0.115, "formation_energy_eV_per_atom": -0.781, "structure_is_from": "the Materials Project"}, {"formula": "LaMgIr", "space_group": "Pnma", "share_of_atoms": 0.115, "formation_energy_eV_per_atom": -0.655, "structure_is_from": "Alexandria"}], "energy_above_that_mixture_meV_per_atom": 86}, "notes_on_the_results": {"notes": ["No lower state came from starting with parallel or opposed spins."]}, "run_times": {"relaxation_and_ground_state": ["The learned potential PET-MAD, first guess at the structure, which DFT may not use (13 atoms): 10 s on 4 vCPUs (AMD EPYC).", "r²SCAN single point, 7 runs (13 atoms): from 16 s (160 k-points, light settings) to 43 s (160 k-points, spin-polarised, light settings) on 4 vCPUs (Intel Xeon), summing to 3.6 min.", "r²SCAN single point, 5 runs (spin-polarised, light settings): from 11 s (26 atoms, 80 k-points) to 94 s (26 atoms, 108 k-points) on 16 vCPUs, summing to 2.5 min.", "r²SCAN relaxation (13 atoms, 160 k-points, 6 steps): 14 s on 16 vCPUs (Intel Xeon).", "r²SCAN single point with band energies (13 atoms, 180 k-points, bands at 94 k-points): 11 s on 16 vCPUs (Intel Xeon).", "r²SCAN single point with density of states (13 atoms, 5×5×5 k-mesh, 10×10×10 k-mesh for the density of states): 11 s on 16 vCPUs (Intel Xeon).", "r²SCAN+SOC single point with density of states (13 atoms, 5×5×5 k-mesh, 10×10×10 k-mesh for the density of states): 25 s on 16 vCPUs (Intel Xeon).", "Together these used 71 vCPU-minutes."]}}